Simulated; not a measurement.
{"formula": "Y4Co3", "space_group": "R-3m", "property": "magnetic ordering temperature, exchange couplings and magnons", "method": {"name": "r²SCAN linear response, with a classical Monte Carlo", "program": "The DFT code and UppASD 6.0.2"}, "notes": ["The spins are turned slightly, with all the electrons free to relax, and the energy is mapped on E = −Σ J e·e over pairs of unit vectors, so a positive J favours parallel spins.", "The model leaves out anisotropy, which can hold a collinear order against a small gain.", "The Curie–Weiss temperature is much rougher than an ordering temperature, and can have the wrong sign where couplings compete.", "A coupling's neighbours are the number of such pairs that an atom of its first site has, on average.", "An element's sites are numbered as they come in the structure.", "The remaining notes are on the crystal's structure and ground state.", "r²SCAN puts the magnetic metals Cr, Fe and Co too low in energy beside many of their compounds, so one that has been made can seem unstable, most of all where that element is among its competing phases.", "r²SCAN can give a metal moments that are too large, or that the real one lacks, and can choose the wrong order."], "caution": "Some of these results are doubtful; see the notes after them.", "values": {"neel_temperature_K": null, "mean_field_temperature_K": null, "curie_weiss_temperature_K": 380, "model_keeps_the_order": false, "magnon_bandwidth_meV": null, "mean_spins_by_hirshfeld_partitioning_μB": {"Co1": 1.25, "Co2": 1.09}, "chief_couplings": [{"pair": "Co1–Co2", "distance_Å": 3.33, "neighbours": 6, "spins": "33% opposed", "J_meV": 33.0}, {"pair": "Co1–Co2", "distance_Å": 5.81, "neighbours": 2, "spins": "opposed", "J_meV": -6.1}, {"pair": "Co1–Co2", "distance_Å": 5.81, "neighbours": 4, "spins": "opposed", "J_meV": -4.3}, {"pair": "Co2–Co2", "distance_Å": 4.66, "neighbours": 3, "spins": "67% opposed", "J_meV": -4.6}, {"pair": "Co2–Co2", "distance_Å": 4.76, "neighbours": 4, "spins": "opposed", "J_meV": -5.9}, {"pair": "Co2–Co2", "distance_Å": 4.76, "neighbours": 2, "spins": "parallel", "J_meV": 3.9}, {"pair": "Co2–Co2", "distance_Å": 4.84, "neighbours": 2, "spins": "opposed", "J_meV": -7.6}, {"pair": "Co2–Co2", "distance_Å": 4.84, "neighbours": 1, "spins": "parallel", "J_meV": -1.6}, {"pair": "Co2–Co2", "distance_Å": 6.66, "neighbours": 3, "spins": "parallel", "J_meV": 10.2}, {"pair": "Co2–Co2", "distance_Å": 6.79, "neighbours": 1, "spins": "parallel", "J_meV": -7.9}, {"pair": "Co2–Co2", "distance_Å": 6.79, "neighbours": 2, "spins": "parallel", "J_meV": -0.3}]}, "structure": {"cell": {"a": 4.764, "c": 23.236}, "sites": [["Y", "6c", 0, 0, 0.1252], ["Y", "6c", 0, 0, 0.376], ["Co", "3a", 0, 0, 0], ["Co", "6c", 0, 0, 0.2525]], "relaxed_in": "r²SCAN", "starting_structure": "a guess, made by putting other elements into a known structure and scaling its cell"}, "ground_state": {"method": "r²SCAN", "program": "dft", "energy_above_hull_meV_per_atom": 95, "magnetic_order": "antiferromagnetic"}, "notes_on_the_results": {"notes": ["With all its spins parallel, the crystal lies 49 meV per spin above this order in r²SCAN, which is far more than in the model. So its spins don't follow the model, and none of these values can be relied on.", "In this calculation it is a metal. The spins of Co1 and Co2 are given the atoms' own moments, by Hirshfeld's partitioning, since the DFT code's figure for the moment that turns with each is much smaller, or of the other sign. The magnons depend on that choice, and are rough.", "All of one atom's couplings add up to: Co1 +136, Co2 +146 meV. In such a sum each counts as positive where it favours this order. The model fades them out between 12 and 24 Å, and each sum is of the faded ones, though the chief couplings are given whole. Couplings that aren't listed change these sums markedly. Pairs that the crystal's symmetry relates have different couplings in this order, which no Heisenberg model on a rigid lattice would give. One cause may be that the order strains the cell, so that the pairs' lengths differ from those listed by up to 0.11 Å. The couplings are therefore averaged, and then add up to: Co1 +157, Co2 +115 meV. In the model, parallel spins lie 18 meV per spin above this order, with the structure held.", "Cooled in UppASD, the model ends in another collinear order, 4.9 meV per spin below this order. That gain is 7.0% of the cooled state's energy. In that state the Co1–Co2 pairs at 3.33 Å that are opposed in this order have a mean cosine of +1.00, and the Co1–Co2 pairs at 5.81 Å that are opposed in this order have a mean cosine of +1.00. That is for the averaged couplings. With those that were calculated, a small turn lowers this order's energy.", "In a classical Monte Carlo (UppASD) the cooled state orders at 351 K, against 556 K in mean field. Since that state isn't the collinear order that was calculated, neither of its temperatures is given as a value. Couplings from small turns may not hold so far from the calculated order, so they suggest only that turning some spins would lower it. Pairs with the small moments of Co2 carry 94% of the couplings. Such moments change their size as they turn, which the model leaves out, so the temperatures are rough.", "The response is on a k-mesh of 324 points, with a smearing of 0.1 eV.", "A metal's distant couplings converge slowly. In our test on 142 metals of up to 16 atoms, by the force theorem, a k-mesh 1.5 times as fine, with the couplings faded out by 36 Å, changed the mean-field temperature by a median 1%. It changed those stiffnesses and magnon speeds that we would give as values by a median 3%, and one in ten by over 14%, and it reversed the order's stability against small turns in 9 of the metals.", "The remaining notes are on the crystal's structure and ground state.", "In its magnetic order, a distortion strains the crystal by up to 1.0% and shifts atoms by up to 0.03 Å, which is averaged out in the structure that is given."]}, "run_times": {"this_property": ["r²SCAN single point (14 atoms, 54 k-points, spin-polarised, light settings): 19 s on 4 vCPUs (Intel Xeon).", "r²SCAN single point with exchange couplings (14 atoms, 324 k-points, spin-polarised): 21 min on 16 vCPUs (Intel Xeon).", "UppASD, classical Heisenberg Monte Carlo temperature scan with the model's ground state (6 spins and 3,436 couplings per cell, supercells of some thousands of spins): 4.2 min on 4 vCPUs (AMD EPYC).", "Together these used 6.0 vCPU-hours."]}}